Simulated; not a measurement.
{"formula": "Ti2CN", "space_group": "P4/mmm", "property": "vacancy", "of": {"defect": "N vacancy", "charge": 0}, "method": {"name": "r²SCAN supercell, relaxed in a fixed cell", "program": "dft", "known_error": "In 25 pure metals the vacancy's energy was 0.3 eV from the measured one on average and up to 1.1 eV off; no alloy or metallic compound was checked, and of magnetic compounds only two oxides, whose O vacancies were 0.3 and 0.9 eV too high."}, "notes": ["It is in a supercell of 72 atoms that repeats every 9.6 Å.", "In the compound the chemical potential of N is at most its element's, and wherever it is lower, the vacancy costs less by as much."], "caution": "The crystal's structure or ground state is in some doubt; see the notes after the results.", "values": {"formation_energy_with_its_atom_put_in_its_element_eV": 3.05, "the_same_with_no_atom_moved_eV": 3.69, "element_as": "N₂ molecules", "change_of_net_moment_muB": 0.0}, "structure": {"cell": {"a": 3.025, "c": 4.275}, "sites": [["Ti", "1a", 0, 0, 0], ["Ti", "1d", 0.5, 0.5, 0.5], ["C", "1b", 0, 0, 0.5], ["N", "1c", 0.5, 0.5, 0]], "relaxed_in": "r²SCAN", "starting_structure": "an ordered model of a disordered alloy, made by putting other elements into a structure from the Materials Project or the Crystallography Open Database and relaxing it with the learned potential PET-OMat"}, "ground_state": {"method": "r²SCAN", "program": "dft", "energy_above_hull_meV_per_atom": 6, "magnetic_order": "none"}, "notes_on_the_results": {"notes": ["Relaxing moves the nearest atoms: 6 Ti by 0.12 Å outwards on average.", "A learned potential (PET-OMat) gave DFT its first guess, and found no other low minimum by pushing the atoms around this vacancy.", "The remaining notes are on the crystal's structure and ground state.", "The crystal lies 6 meV per atom above another structure of this formula, one from our own calculations in space group I4_1/amd."]}, "run_times": {"this_property": ["The learned potential PET-OMat, relaxations of a supercell with a vacancy (71 atoms, 1 defect position): 26 s on 16 vCPUs (AMD EPYC).", "r²SCAN relaxation in a fixed cell, 2 runs (3×3×3 k-mesh): 34 s (72 atoms, 4 steps) and 42 s (71 atoms, 5 steps) on 16 vCPUs (AMD EPYC).", "r²SCAN single point, 5 runs: from 10 s (4 atoms, 3,888 k-points) to 2.3 min (71 atoms, 6×6×6 k-mesh) on 16 vCPUs (AMD EPYC), summing to 4.3 min.", "r²SCAN single point (4 atoms, 486 k-points): 10 s on 4 vCPUs (AMD EPYC).", "Together these used 97 vCPU-minutes.", "Its runs, timed or not, include those on the perfect crystal, but not any shared ones behind its element's energy."]}}